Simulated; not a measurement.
{"material": "amorphous Ta₅₀Nb₃₂W₁₈ oxide", "family": "optical oxide films and glasses", "design": {"base": "Ta", "second": "Nb", "second_percent": 32, "third": "W", "third_percent": 18, "fourth": null, "fourth_percent": 0}, "nominal_atomic_percent": {"Nb": 8.91, "O": 72.14, "Ta": 13.93, "W": 5.01}, "method": "One cell of this glass, which learned potentials quenched from the melt and DFT then relaxed. One cell's values scatter about the glass's. Springs kept the hot anions from pairing. So fast a quench leaves more disorder than a real glass has, and the composition may really crystallise or unmix. VASP then calculated the cells in r²SCAN+rVV10 at one k-point, without spin. A cell counts as relaxed if no force is over 0.15 eV/Å. A learned potential proposes how the ions follow a strain or a field, and directions in which it slides are pinned. That can leave one cell's modulus a fifth too high. The moduli are Voigt's averages, an upper bound. Neighbours are counted within 1.32 times the cation's usual distance to its three nearest anions, and their means are over the cations. The mean bond length averages each kind of bond's median. The formation energy is from the elements' crystals and molecules, whose runs had their own cutoff and k-meshes, with no correction. The electrons' responses are plain r²SCAN's. The spectrum is of independent electrons on a finer mesh, with the empty bands raised by HSE06's shift. Tauc's line is fitted where α is 30,000 to 200,000 per cm, and no gap is given where it ends well below the cells' lowest transitions. The index is at 633 nm, from ε∞ in a finite field, with that spectrum's dispersion.", "check_against_measurements": {"summary": "Against measurements on dense films and bulk glasses of oxides and oxynitrides, this method's mean error, and its root-mean-square error in a change, were: density 1% low and 5% (45 cases); Young's modulus 18% low and 21% (29 cases); index 1% high and 3% (34 cases); dielectric constant κ 3% low and 37% (76 cases); Tauc gap 13% low and 23% (31 cases, and 1 with no value). Over amorphous materials of all sorts, they were 1% high and 2% for 50 bond lengths, and 1% high and 13% for 53 coordination numbers. No formation energy or thermal conductivity was compared.", "properties": {"density": {"bar": "met", "least_change_taken_as_resolved": "12%"}, "Young's modulus": {"bar": "missed, with an error in a change of 21% (23% among films), against a bar of 11% and 64% for predicting no change", "least_change_taken_as_resolved": "26%"}, "refractive index": {"bar": "missed, with an error in a change of 4.1% among films, against a bar of 3.5% and 19% for predicting no change", "least_change_taken_as_resolved": "7%"}, "dielectric constant κ": {"bar": "missed, with an error in a change of 37% (45% among films), against a bar of 15% and 90% for predicting no change", "least_change_taken_as_resolved": "57%"}, "Tauc gap": {"bar": "missed, with an error in a change of 23%, against a bar of 9% and 39% for predicting no change", "least_change_taken_as_resolved": "26%"}, "mean bond length": {"bar": "missed, with an error in a change of 2.7% among films, against a bar of 2% and 22% for predicting no change", "least_change_taken_as_resolved": "4%"}, "mean coordination number": {"bar": "missed, with an error in a change of 13% (15% among films), against a bar of 10% and 69% for predicting no change", "least_change_taken_as_resolved": "17%"}}}, "atoms_in_the_cell": {"Nb": 9, "O": 70, "Ta": 13, "W": 5}, "density_g_per_cm3": 6.226, "youngs_modulus_gpa": 77.868, "mean_coordination": 5.63, "mean_bond_length_angstrom": 1.938, "formation_energy_ev_per_atom": -2.799, "static_dielectric_constant": 25.277, "refractive_index": 2.135, "tauc_gap_ev": 4.121, "bulk_modulus_gpa": 62.392, "shear_modulus_gpa": 30.135, "electronic_dielectric_constant": 4.325, "hse06_gap_between_levels_at_gamma_ev": 4.267, "failures": [], "structure_from_the_learned_potential": {"cubic_cell_side_angstrom": 11.257, "positions_angstrom": {"Nb": [[0.159, 6.771, 0.405], [5.173, 0.24, 7.998], [7.68, 10.855, 5.841], [1.531, 0.376, 3.237], [10.033, 9.227, 1.979], [3.672, 0.58, 0.111], [0.24, 1.277, 9.675], [1.11, 9.665, 10.385], [6.726, 0.001, 2.166]], "O": [[2.18, 5.293, 4.96], [5.581, 10.162, 3.259], [4.771, 7.923, 1.315], [2.536, 9.276, 8.955], [4.879, 5.167, 10.581], [10.807, 3.48, 5.422], [0.406, 7.845, 10.132], [7.992, 10.31, 9.625], [1.378, 5.018, 9.539], [4.422, 7.449, 9.983], [7.077, 7.619, 10.861], [8.08, 3.178, 5.994], [7.479, 6.963, 4.284], [7.299, 4.065, 3.514], [11.109, 2.236, 0.057], [2.702, 2.623, 3.998], [5.839, 4.781, 6.021], [6.336, 5.625, 1.374], [4.111, 0.151, 9.626], [10.917, 4.994, 0.527], [0.146, 10.778, 9.054], [0.501, 1.791, 2.669], [8.032, 6.7, 6.681], [2.509, 9.264, 0.434], [1.697, 0.317, 10.803], [8.053, 0.735, 0.68], [4.955, 2.313, 8.083], [0.044, 2.242, 7.689], [0.297, 10.318, 2.94], [6.399, 1.361, 9.693], [5.311, 7.246, 7.355], [9.485, 1.477, 9.484], [0.844, 0.806, 5.33], [8.502, 9.172, 5.803], [2.322, 6.512, 0.213], [3.671, 0.416, 6.994], [11.105, 6.956, 5.602], [5.787, 10.357, 5.951], [2.617, 2.973, 6.628], [5.358, 11.123, 0.835], [9.804, 7.607, 0.951], [1.826, 2.239, 9.319], [9.606, 1.744, 4.459], [7.616, 0.153, 4.168], [4.485, 3.909, 2.573], [5.231, 2.272, 5.421], [1.957, 3.789, 1.473], [3.604, 4.194, 8.859], [3.14, 6.198, 2.683], [0.597, 4.629, 3.329], [6.907, 0.986, 7.166], [5.252, 9.602, 8.416], [4.084, 2.335, 11.077], [5.168, 7.794, 4.796], [3.051, 8.947, 3.367], [3.198, 0.031, 4.524], [6.697, 3.951, 8.549], [10.938, 9.943, 0.394], [9.637, 5.388, 4.577], [2.846, 6.791, 8.176], [6.39, 1.793, 2.432], [9.601, 3.427, 2.423], [0.677, 4.892, 7.055], [6.497, 3.33, 0.13], [8.363, 9.98, 2.044], [3.471, 8.988, 6.392], [9.497, 0.371, 6.596], [2.798, 0.418, 1.902], [0.88, 7.662, 1.942], [9.883, 8.265, 3.619]], "Ta": [[2.614, 4.435, 3.119], [6.312, 6.598, 5.923], [4.454, 9.49, 4.623], [9.08, 7.4, 5.099], [3.475, 1.734, 5.491], [8.998, 3.606, 4.218], [0.052, 3.354, 1.552], [2.837, 7.906, 1.83], [6.195, 3.753, 1.992], [3.106, 5.886, 9.818], [1.78, 3.706, 8.174], [6.409, 3.117, 6.82], [5.367, 3.323, 9.808]], "W": [[3.864, 8.414, 8.039], [10.665, 1.6, 5.993], [5.671, 6.859, 0.147], [0.389, 5.263, 5.294], [8.013, 0.671, 10.166]]}}, "structure_relaxed_by_dft": {"cubic_cell_side_angstrom": 11.172, "positions_angstrom": {"Nb": [[0.163, 6.658, 0.266], [5.1, 0.261, 8.121], [7.613, 10.736, 5.824], [1.473, 0.334, 3.277], [9.961, 9.08, 1.871], [3.656, 0.556, 0.232], [0.24, 1.293, 9.667], [1.084, 9.597, 10.206], [6.741, 11.148, 2.203]], "O": [[2.218, 5.232, 4.929], [5.523, 10.081, 3.189], [4.716, 7.927, 1.292], [2.513, 9.186, 8.833], [4.842, 5.158, 10.544], [10.801, 3.43, 5.334], [0.38, 7.786, 9.94], [7.927, 10.241, 9.595], [1.318, 5.068, 9.471], [4.392, 7.414, 9.866], [7.037, 7.619, 10.758], [8.092, 3.128, 6.023], [7.428, 6.966, 4.215], [7.235, 4.098, 3.581], [10.92, 2.129, 0.156], [2.704, 2.616, 3.978], [5.792, 4.691, 5.98], [6.346, 5.643, 1.39], [3.963, 0.102, 9.595], [10.781, 4.896, 0.481], [0.156, 10.731, 8.912], [0.49, 1.782, 2.735], [7.96, 6.627, 6.61], [2.498, 9.262, 0.382], [1.628, 0.321, 10.738], [8.049, 0.775, 0.706], [4.882, 2.331, 8.046], [0.085, 2.289, 7.675], [0.263, 10.212, 2.867], [6.284, 1.35, 9.668], [5.276, 7.177, 7.24], [9.391, 1.506, 9.378], [0.861, 0.748, 5.34], [8.56, 9.112, 5.819], [2.288, 6.492, 0.198], [3.727, 0.377, 6.937], [11.097, 6.976, 5.506], [5.841, 10.088, 5.767], [2.584, 2.932, 6.627], [5.343, 11.052, 0.819], [9.714, 7.481, 0.816], [1.763, 2.359, 9.429], [9.544, 1.691, 4.456], [7.583, 0.125, 4.128], [4.483, 3.911, 2.535], [5.233, 2.224, 5.378], [1.933, 3.733, 1.439], [3.545, 4.157, 8.84], [3.086, 6.187, 2.63], [0.585, 4.64, 3.277], [6.839, 0.935, 7.148], [5.25, 9.517, 8.319], [4.072, 2.31, 11.034], [5.035, 7.624, 4.66], [2.93, 8.934, 3.312], [3.192, 0.021, 4.498], [6.671, 3.919, 8.523], [10.808, 9.848, 0.305], [9.581, 5.36, 4.611], [2.838, 6.706, 8.027], [6.383, 1.8, 2.437], [9.464, 3.387, 2.426], [0.605, 4.913, 7.014], [6.518, 3.334, 0.14], [8.273, 9.844, 1.969], [3.432, 8.911, 6.298], [9.451, 0.368, 6.621], [2.76, 0.462, 1.927], [0.8, 7.639, 1.827], [9.803, 8.152, 3.527]], "Ta": [[2.621, 4.401, 3.069], [6.261, 6.505, 5.803], [4.389, 9.36, 4.553], [9.04, 7.366, 5.066], [3.471, 1.711, 5.468], [8.942, 3.571, 4.245], [0.014, 3.327, 1.577], [2.756, 7.883, 1.767], [6.214, 3.732, 2.008], [3.085, 5.863, 9.71], [1.69, 3.694, 8.117], [6.386, 3.051, 6.814], [5.314, 3.323, 9.78]], "W": [[3.861, 8.325, 7.942], [10.594, 1.583, 5.991], [5.648, 6.844, 0.169], [0.422, 5.263, 5.234], [7.947, 0.702, 10.11]]}}, "run_times": ["melt and quench on the learned potential PET-MAD-S 1.6 (with VASP's single points, to correct its pressure), 6 runs (97 to 104 atoms): 4,935 to 12,919 s each on 4 vCPUs (AMD EPYC, Intel Xeon).", "r²SCAN+rVV10 relaxation in VASP, 6 runs (97 to 104 atoms): 824 to 3,313 s each on 16 vCPUs (AMD EPYC).", "r²SCAN response to a field in VASP, 4 runs (97 to 104 atoms): 3,307 to 8,334 s each on 16 vCPUs (AMD EPYC, Intel Xeon).", "r²SCAN+rVV10 force constants in VASP, 4 runs (97 to 104 atoms): 633 to 1,012 s each on 16 vCPUs (AMD EPYC, Intel Xeon).", "r²SCAN+rVV10 elastic constants in VASP, 6 runs (97 to 104 atoms): 956 to 3,112 s each on 16 vCPUs (AMD EPYC, Intel Xeon).", "HSE06 levels in VASP, 4 runs (97 to 104 atoms): 291 to 607 s each on 16 vCPUs (AMD EPYC, Intel Xeon).", "r²SCAN optical spectrum in VASP, 4 runs (97 to 104 atoms): 896 to 1,514 s each on 16 vCPUs (AMD EPYC).", "r²SCAN response to a field in VASP (again, by damped steps, as the Born charges had missed their sum rule), 2 runs (97 to 104 atoms): 7,542 to 10,112 s each on 16 vCPUs (AMD EPYC)."]}